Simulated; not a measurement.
{"material": "amorphous SiO₂/largely crystalline HfO₂ with an oxide layer of 50% Tm and 50% Zr", "family": "dipole layers between amorphous silica and largely crystalline hafnia", "design": {"dopant": "Tm", "codopant": "Zr", "share": 50}, "added_cations_1e14_per_cm2": {"Tm": 3.63, "Zr": 3.63}, "method": "Learned potentials made this structure. NEP89 quenched the two films, and PET-MAD relaxed them, and then, with every mass set to 25 u, melted the middle of the stack at 5000 K, held it at 3200 K for 4.5 ps, cooled it to 1400 K in 9 ps and then to 100 K, and relaxed it. r²SCAN in our DFT code at 500 eV (PAW, Γ point, dipole correction) then relaxed it for up to 12 steps, towards 0.12 eV/Å. Atoms tagged 0 stayed where the potentials put them, and those tagged 2 moved as one body. The undoped stacks' and crystalline oxides' values were calculated beforehand in our DFT code, with the same PAW files. A threshold shift is the vacuum step of a blank, which is the same stack with a layer of HfO₂, less this stack's. The learned potential is poor for open 4f shells, so it melted Lu in place of Tm, and only the DFT relaxation tells the two apart. There Tm is trivalent, with its 4f electrons held in the core, so their levels are left out of the gap.", "check_against_measurements": "This method missed its check: for six elements, differences between mean shifts were 0.32 V off, where 0.25 was allowed and predicting no change gives 0.44. That supports a large change's direction, and not its size. The other quantities are unchecked. No measured shift was compared for Tm. No measured shift was compared for Zr.", "limits": "There is no silicon channel, gate metal or fixed charge, and the layer was put at the interface by hand. The potentials have no explicit long-range electrostatics. PET-MAD's energies favour large dipoles more than r²SCAN's do, so it probably exaggerates differences between layers. The slab's free faces can set its gap. The melt's height is fixed by an assumed volume for each oxide, which the added thickness mostly repeats.", "note": "This is one small glass. Its step scatters from glass to glass by 0.6 to 1.2 V, depending on the layer, so only the mean of many is a prediction. A state's shares are as our DFT code divides it among the atoms, and another division would give other shares.", "caution": "Some of these results are doubtful; see the notes after them.", "zero_of_the_shifts": "The blank only adds HfO₂ to HfO₂, which should shift nothing, yet its vacuum step lies 0.26 ± 0.05 V from that of the stack with no layer, for an unknown cause. So the zero of these shifts is unsure by about that much, and those from the blank were mostly more negative than the measured ones. This layer's mean shift is negative from the blank and positive from the stack with no layer, so the calculation doesn't show which way it moves a threshold.", "threshold_shift_of_all_cells_V": {"mean": -0.135, "standard_error": 0.071, "cells": 128, "mean_from_the_stack_with_no_layer": 0.13}, "r2SCAN": {"vacuum_step_hafnia_less_silica_eV": -0.361, "slab_gap_eV": 3.821, "highest_filled_state_shares": {"Si": 0.0, "O": 0.94, "Hf": 0.05, "Tm": 0.0, "Zr": 0.0}, "lowest_empty_state_shares": {"Si": 0.09, "O": 0.45, "Hf": 0.01, "Tm": 0.05, "Zr": 0.4}, "threshold_shift_V": -0.88, "largest_force_left_eV_per_angstrom": 0.089, "dopants": {"Tm": {"effective_coordination_number": 5.25, "oxygen_bond_angstrom": 2.214, "share_of_its_oxygens_on_Si": 0.32, "share_of_its_oxygens_on_Hf": 0.53}, "Zr": {"effective_coordination_number": 4.77, "oxygen_bond_angstrom": 2.047, "share_of_its_oxygens_on_Si": 0.47, "share_of_its_oxygens_on_Hf": 0.42}}, "Si_O_Si_bridges": 41, "oxygens_on_one_Si": 14, "O_O_bonds": 0}, "structure_from_the_learned_potentials": {"cell_angstrom": [10.5, 10.5, 29.0], "elements": "Si Si O O O O Si Si O Si Si Si O O Si O O O O O Si Si Si O Si Si O O Si Si O Si O O O O O Si Si O O O O O O O O O O O Si O Si O O O Si O O O Si O O O O O O O O Si Si O O O O O Hf Hf Hf O O O Hf O O O O O Hf O Hf O Hf O O O O Hf O O Hf O Hf Hf Hf O O Hf Hf O Hf O O O O O Hf O O O O O Hf Hf Hf O Hf O Hf O O O O O O Hf O O O O O Hf O Hf Tm O O Zr O O O O O O O Tm Zr O Tm O Tm O Zr Zr O O", "tags": "1110111010001000001010101001111100010000111001100100101001011110011001011121111112121222212121211222122211121122221211122121211222111122222211211111111111111111111111", "positions_angstrom": [[8.294, 2.469, 13.681], [8.102, 1.122, 9.154], [2.302, 5.806, 9.503], [2.651, 1.291, 7.139], [3.24, 10.42, 13.489], [8.504, 4.001, 13.159], [4.286, 9.955, 12.28], [8.625, 1.405, 6.029], [7.039, 5.396, 11.398], [2.862, 2.906, 7.069], [1.826, 6.92, 8.422], [10.411, 3.842, 5.979], [3.729, 7.19, 17.95], [6.499, 3.457, 7.302], [7.624, 4.631, 7.346], [4.256, 3.054, 6.148], [7.015, 5.874, 6.523], [8.949, 10.359, 5.607], [7.676, 6.536, 13.711], [7.37, 8.236, 5.481], [6.634, 1.142, 11.549], [3.783, 0.12, 7.176], [3.576, 4.773, 9.631], [3.461, 9.398, 6.145], [8.844, 10.108, 12.752], [7.291, 8.768, 8.687], [8.755, 1.414, 7.672], [5.516, 2.075, 15.117], [1.45, 5.75, 14.804], [6.775, 5.852, 9.871], [2.164, 5.042, 13.478], [4.97, 3.429, 14.44], [2.096, 7.242, 5.276], [6.136, 8.044, 7.797], [7.091, 1.838, 5.543], [5.98, 4.411, 13.605], [9.135, 4.276, 6.892], [0.604, 6.722, 5.763], [6.324, 7.329, 6.333], [3.176, 3.6, 8.528], [1.434, 2.607, 12.437], [7.077, 1.947, 10.176], [9.477, 1.17, 10.028], [7.843, 4.937, 8.91], [9.776, 2.42, 5.397], [7.243, 7.489, 9.82], [1.66, 8.346, 9.225], [1.421, 3.504, 6.562], [3.222, 7.095, 7.599], [4.232, 7.544, 14.855], [3.409, 7.758, 6.121], [8.639, 8.682, 7.728], [7.304, 5.132, 12.974], [4.869, 7.239, 5.612], [3.447, 9.142, 11.129], [10.0, 7.893, 5.498], [8.78, 8.806, 6.079], [1.785, 0.338, 10.163], [7.026, 10.352, 8.935], [0.986, 7.315, 14.497], [2.619, 3.778, 12.538], [5.392, 8.969, 12.879], [3.312, 4.162, 11.138], [5.224, 0.85, 6.952], [3.758, 9.966, 8.637], [8.577, 2.443, 15.287], [5.136, 5.409, 9.556], [0.204, 5.249, 5.143], [0.657, 6.54, 7.38], [2.664, 9.533, 9.759], [5.748, 2.313, 6.43], [7.627, 10.342, 11.695], [8.399, 4.033, 18.11], [3.065, 1.055, 18.882], [7.84, 2.493, 23.852], [6.152, 9.58, 20.187], [9.586, 4.017, 16.463], [4.836, 4.377, 19.691], [4.96, 7.635, 19.696], [3.101, 3.999, 18.542], [0.714, 0.482, 17.946], [2.59, 5.997, 23.846], [10.138, 7.787, 19.764], [10.282, 2.496, 23.795], [6.426, 6.743, 16.052], [7.842, 5.991, 23.847], [2.584, 9.496, 23.849], [10.236, 7.748, 21.838], [8.987, 7.744, 23.425], [0.52, 4.326, 17.999], [6.4, 9.492, 22.325], [0.53, 2.442, 16.213], [8.988, 0.742, 23.427], [0.84, 2.478, 19.872], [7.513, 4.239, 22.035], [5.613, 4.971, 17.893], [0.863, 5.932, 20.175], [3.734, 0.744, 23.425], [4.986, 0.743, 21.84], [7.515, 0.74, 22.039], [1.875, 2.468, 17.954], [4.986, 7.742, 21.838], [3.734, 7.745, 23.422], [3.736, 4.245, 23.426], [9.871, 0.82, 19.694], [6.526, 7.746, 18.408], [2.259, 5.838, 16.223], [1.15, 5.997, 22.319], [7.399, 5.945, 18.004], [6.19, 5.897, 20.204], [6.4, 5.991, 22.324], [7.514, 7.744, 22.037], [4.986, 4.243, 21.842], [10.237, 0.744, 21.839], [8.94, 9.386, 19.572], [10.283, 5.996, 23.792], [2.135, 5.906, 18.557], [8.719, 0.946, 17.932], [0.931, 9.574, 20.202], [2.264, 7.748, 22.03], [2.265, 0.747, 22.033], [3.202, 9.72, 16.646], [6.399, 2.49, 22.325], [4.772, 0.642, 16.302], [1.148, 9.497, 22.32], [8.849, 2.446, 20.211], [4.829, 0.641, 19.789], [10.278, 9.497, 23.794], [1.151, 2.496, 22.322], [2.589, 2.496, 23.85], [3.693, 9.262, 19.742], [4.29, 4.378, 15.507], [8.891, 6.209, 19.461], [5.749, 0.652, 17.987], [5.025, 9.492, 23.792], [8.987, 4.241, 23.422], [5.031, 2.492, 23.799], [5.033, 5.996, 23.798], [7.835, 9.493, 23.857], [2.265, 4.246, 22.035], [3.581, 6.009, 20.054], [9.757, 4.133, 19.72], [10.237, 4.242, 21.836], [2.203, 9.554, 18.476], [1.923, 1.692, 14.617], [3.696, 2.939, 13.463], [1.074, 7.776, 18.279], [0.412, 1.031, 11.313], [3.081, 1.89, 16.327], [0.872, 10.416, 15.04], [9.061, 9.111, 16.52], [0.028, 5.01, 14.96], [8.386, 9.134, 13.928], [6.934, 2.002, 12.899], [5.583, 2.518, 20.126], [2.468, 8.868, 14.843], [6.191, 8.153, 14.511], [5.074, 0.716, 11.574], [9.343, 7.388, 15.071], [9.327, 1.252, 13.14], [7.392, 9.658, 18.066], [6.09, 9.688, 15.762], [4.527, 6.126, 16.354], [9.816, 0.477, 16.33], [10.273, 9.788, 12.051], [8.867, 5.992, 16.583]]}, "structure_after_r2SCAN": {"cell_angstrom": [10.5, 10.5, 29.0], "elements": "Si Si O O O O Si Si O Si Si Si O O Si O O O O O Si Si Si O Si Si O O Si Si O Si O O O O O Si Si O O O O O O O O O O O Si O Si O O O Si O O O Si O O O O O O O O Si Si O O O O O Hf Hf Hf O O O Hf O O O O O Hf O Hf O Hf O O O O Hf O O Hf O Hf Hf Hf O O Hf Hf O Hf O O O O O Hf O O O O O Hf Hf Hf O Hf O Hf O O O O O O Hf O O O O O Hf O Hf Tm O O Zr O O O O O O O Tm Zr O Tm O Tm O Zr Zr O O", "tags": "1110111010001000001010101001111100010000111001100100101001011110011001011121111112121222212121211222122211121122221211122121211222111122222211211111111111111111111111", "positions_angstrom": [[8.329, 2.408, 13.517], [8.074, 1.147, 9.136], [2.314, 5.805, 9.493], [2.651, 1.291, 7.139], [3.426, 10.354, 13.495], [8.564, 3.914, 12.934], [4.345, 9.892, 12.194], [8.625, 1.405, 6.029], [6.95, 5.339, 11.33], [2.862, 2.906, 7.069], [1.826, 6.92, 8.422], [10.411, 3.842, 5.979], [3.783, 7.046, 17.722], [6.499, 3.457, 7.302], [7.624, 4.631, 7.346], [4.256, 3.054, 6.148], [7.015, 5.874, 6.523], [8.949, 10.359, 5.607], [7.775, 6.455, 13.532], [7.37, 8.236, 5.481], [6.621, 1.106, 11.444], [3.783, 0.12, 7.176], [3.615, 4.798, 9.577], [3.461, 9.398, 6.145], [8.879, 10.057, 12.561], [7.291, 8.768, 8.687], [8.755, 1.414, 7.672], [5.596, 1.958, 14.994], [1.507, 5.633, 14.599], [6.764, 5.865, 9.83], [2.302, 4.984, 13.304], [5.041, 3.309, 14.337], [2.096, 7.242, 5.276], [6.136, 8.044, 7.797], [7.091, 1.838, 5.543], [6.09, 4.327, 13.589], [9.135, 4.276, 6.892], [0.604, 6.722, 5.763], [6.324, 7.329, 6.333], [3.176, 3.6, 8.528], [1.533, 2.561, 12.308], [7.014, 1.974, 10.096], [9.444, 1.282, 9.992], [7.843, 4.937, 8.91], [9.776, 2.42, 5.397], [7.262, 7.489, 9.805], [1.637, 8.352, 9.189], [1.421, 3.504, 6.562], [3.222, 7.095, 7.599], [4.296, 7.417, 14.613], [3.409, 7.758, 6.121], [8.639, 8.682, 7.728], [7.358, 5.043, 12.861], [4.869, 7.239, 5.612], [3.353, 9.151, 11.119], [10.0, 7.893, 5.498], [8.78, 8.806, 6.079], [1.755, 0.372, 10.018], [7.026, 10.352, 8.935], [1.015, 7.175, 14.253], [2.743, 3.7, 12.416], [5.471, 8.861, 12.646], [3.459, 4.133, 11.05], [5.224, 0.85, 6.952], [3.758, 9.966, 8.637], [8.6, 2.38, 15.106], [5.142, 5.471, 9.44], [0.204, 5.249, 5.143], [0.657, 6.54, 7.38], [2.627, 9.546, 9.724], [5.748, 2.313, 6.43], [7.642, 10.322, 11.533], [8.446, 3.89, 17.87], [3.066, 0.889, 18.701], [7.845, 2.328, 23.603], [6.177, 9.416, 19.926], [9.659, 3.887, 16.248], [4.88, 4.214, 19.437], [5.009, 7.478, 19.452], [3.144, 3.835, 18.314], [0.742, 0.312, 17.72], [2.595, 5.832, 23.597], [10.163, 7.635, 19.519], [10.286, 2.331, 23.546], [6.477, 6.617, 15.81], [7.847, 5.826, 23.598], [2.588, 9.332, 23.6], [10.24, 7.583, 21.589], [8.991, 7.58, 23.176], [0.578, 4.179, 17.77], [6.404, 9.328, 22.076], [0.575, 2.27, 16.011], [8.992, 0.577, 23.178], [0.854, 2.324, 19.635], [7.518, 4.074, 21.786], [5.666, 4.826, 17.647], [0.891, 5.78, 19.933], [3.738, 0.579, 23.176], [4.99, 0.578, 21.591], [7.52, 0.575, 21.79], [1.919, 2.309, 17.754], [4.991, 7.577, 21.589], [3.738, 7.581, 23.173], [3.741, 4.08, 23.178], [9.887, 0.655, 19.454], [6.574, 7.579, 18.162], [2.308, 5.77, 16.011], [1.155, 5.833, 22.07], [7.453, 5.789, 17.748], [6.222, 5.734, 19.962], [6.405, 5.827, 22.075], [7.519, 7.579, 21.788], [4.99, 4.078, 21.593], [10.242, 0.579, 21.59], [8.968, 9.226, 19.311], [10.287, 5.832, 23.543], [2.177, 5.749, 18.34], [8.742, 0.797, 17.678], [0.95, 9.407, 19.963], [2.268, 7.583, 21.782], [2.27, 0.582, 21.784], [3.245, 9.55, 16.451], [6.404, 2.325, 22.076], [4.808, 0.462, 16.061], [1.152, 9.332, 22.071], [8.872, 2.286, 19.951], [4.848, 0.476, 19.551], [10.283, 9.332, 23.545], [1.155, 2.331, 22.073], [2.593, 2.332, 23.602], [3.724, 9.093, 19.516], [4.277, 4.231, 15.368], [8.929, 6.064, 19.204], [5.747, 0.486, 17.746], [5.029, 9.328, 23.543], [8.992, 4.076, 23.173], [5.035, 2.328, 23.55], [5.037, 5.832, 23.549], [7.84, 9.328, 23.608], [2.269, 4.081, 21.786], [3.62, 5.845, 19.812], [9.79, 3.969, 19.486], [10.241, 4.077, 21.588], [2.234, 9.394, 18.274], [1.987, 1.568, 14.44], [3.816, 2.83, 13.3], [1.111, 7.62, 18.038], [0.417, 1.071, 11.202], [3.135, 1.72, 16.145], [0.926, 10.272, 14.801], [9.122, 8.962, 16.304], [0.142, 4.808, 14.734], [8.447, 9.059, 13.716], [6.948, 1.933, 12.794], [5.607, 2.354, 19.881], [2.508, 8.711, 14.663], [6.248, 8.014, 14.296], [5.07, 0.666, 11.457], [9.403, 7.308, 14.863], [9.364, 1.191, 12.985], [7.405, 9.512, 17.805], [6.174, 9.532, 15.558], [4.576, 6.009, 16.142], [9.878, 0.332, 16.122], [10.29, 9.773, 11.813], [8.919, 5.84, 16.314]]}, "notes_on_the_results": {"known_limit": "Where our DFT code holds a lanthanide's 4f shell in the core, it uses pslibrary's PAW files with an added f projector. That projector was set by agreement with VASP, so a repeat in VASP isn't wholly independent. "}, "run_times": ["melt and quench of 2 cells with the learned potential PET-MAD, 64 runs (166 atoms): 2,627 to 6,850 s each on 4 vCPUs (AMD EPYC, Intel Xeon).", "r²SCAN relaxation in our DFT code, 128 runs (166 atoms): 137 to 1,995 s each on 16 vCPUs (AMD EPYC, Intel Xeon).", "HSE06 single point in our DFT code, 4 runs (166 atoms): 693 to 1,357 s each on 16 vCPUs (AMD EPYC, Intel Xeon)."]}